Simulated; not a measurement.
{"formula": "Sr2CaN", "space_group": "Immm", "property": "electric field gradients and quadrupole couplings", "method": {"name": "r²SCAN+rVV10", "program": "dft", "known_error": "These runs use the DFT code's usual PAW data, as the ground state did."}, "notes": ["The gradients are for atoms at rest. Vzz is the tensor's principal value of largest size. A coupling is the size of eQVzz/h, for the isotope's tabulated quadrupole moment Q (Stone, IAEA, INDC(NDS)-0833, 2021).", "The gradients are those of the magnetic state, whose order, uneven filling of the orbitals or slight distortion can give a site a gradient or an asymmetry that the structure's symmetry forbids. Where it makes a site's atoms differ, the largest is given. An NQR line leaves out the hyperfine field of that order, which would split it."], "caution": "Some of these results are doubtful; see the notes after them.", "values": {"sites": {"Sr": {"Vzz_1e21_V_per_m2": 6.85, "asymmetry": 0.1, "isotope": "87Sr", "quadrupole_coupling_size_MHz": 50.5, "highest_NQR_line_MHz": 8.41}, "Ca": {"Vzz_1e21_V_per_m2": -9.19, "asymmetry": 0.26, "isotope": "43Ca", "quadrupole_coupling_size_MHz": 9.06, "highest_NQR_line_MHz": 1.93}, "N": {"Vzz_1e21_V_per_m2": -0.45, "asymmetry": 0.89, "Vzz_axis": "along a", "isotope": "14N", "quadrupole_coupling_size_MHz": 0.224, "highest_NQR_line_MHz": 0.218}}}, "structure": {"cell": {"a": 3.92, "b": 4.967, "c": 13.244}, "sites": [["Sr", "4i", 0, 0, 0.3682], ["Ca", "2a", 0, 0, 0], ["N", "2d", 0.5, 0, 0.5]], "relaxed_in": "r²SCAN+rVV10", "starting_structure": "a calculated one from the Alexandria database"}, "ground_state": {"method": "r²SCAN+rVV10", "program": "dft", "energy_above_hull_meV_per_atom": 91, "magnetic_order": "ferromagnetic", "kind_of_order_is_decided_in_this_method": false}, "notes_on_the_results": {"notes": ["By Löwdin's projections in the DFT code, N's p orbital along the axis of Vzz holds 1.43 electrons, and the two across it 1.42 each on average. These counts move charge from anions to cations, so they compare only between sites with like neighbours, and to about 0.03 electron. In our tests an imbalance of under 0.2 electron followed the gradient poorly.", "At Sr and Ca, a coarser mesh of k-points may change the gradient by up to a quarter, or by 0.04 × 10²¹ V/m² where it is small.", "Where the asymmetry is near 1, Vzz's sign and axis say little.", "The remaining notes are on the crystal's structure and ground state.", "The magnetic order is undecided, since no order with opposed spins was tried. DFT often gives a metal weak moments that the real one lacks, so this one's may not be real."]}, "run_times": {"this_property": ["r²SCAN+rVV10 single point with electric field gradients (4 atoms, 9,000 k-points, spin-polarised): 2.0 min on 16 vCPUs (Intel Xeon).", "r²SCAN+rVV10 single point with electric field gradients on a coarser k-mesh as a check (4 atoms, 3,087 k-points, spin-polarised): 2.1 min on 4 vCPUs (Intel Xeon).", "r²SCAN+rVV10 single point, 2 runs (4 atoms, 1,875 k-points, spin-polarised): 30 to 32 s each on 16 vCPUs (AMD EPYC).", "Together these used 57 vCPU-minutes."]}}